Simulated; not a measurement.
{"formula": "ZnSe2O5", "space_group": "C2/c", "property": "refractive index and optical absorption", "method": {"name": "r²SCAN by independent particles, moved to HSE06's gap, without excitons, local fields, phonons or spin–orbit coupling", "program": "dft", "known_error": "In our tests on 54 crystals with direct gaps over 1.2 eV, it missed the refractive index measured below the gap by 3% on average, while Abbe numbers were about a quarter too high, and absorption near the edge was often only half the measured."}, "notes": ["Local fields, which are strong in a molecule or a molecular ion, would lower the index most along its bonds, and can halve the birefringence.", "Coordinates of k are in the reciprocal axes of the conventional cell.", "The remaining notes are on the crystal's structure and ground state.", "The gap in r²SCAN is typically 20 to 30% too narrow, by our tests."], "values": {"refractive_index_at_long_wavelengths": 1.96, "electronic_permittivity": 3.85, "refractive_index_at_589_nm": 2.01, "refractive_index_at_589_nm_by_polarisation": {"perpendicular to the ab plane": 1.85, "along b": 2.06, "along a": 2.12}, "birefringence_at_long_wavelengths": 0.236, "birefringence_at_589_nm": 0.266, "abbe_number": 28, "onset_of_direct_absorption_at_1_per_μm_eV": 4.81, "onset_above_band_gap_eV": 0.33, "onset_of_direct_absorption_at_10_per_μm_eV": 4.88, "direct_absorption_at_589_nm_per_μm": 0, "efficiency_of_an_ideal_solar_cell_0.5_μm_thick_by_direct_absorption_percent": 0.0}, "structure": {"cell": {"a": 7.96, "b": 10.628, "c": 5.749, "beta": 118.08}, "sites": [["Zn", "4e", 0, 0.0795, 0.25], ["Se", "8f", 0.1524, 0.3566, 0.1242], ["O", "4e", 0, 0.4227, 0.25], ["O", "8f", 0.1481, 0.0663, 0.6627], ["O", "8f", 0.1908, 0.2091, 0.2336]], "relaxed_in": "r²SCAN", "starting_structure": "a guess, made by putting other elements into another crystal's structure, and relaxing or resizing it with learned potentials"}, "ground_state": {"method": "r²SCAN", "program": "dft", "energy_above_hull_meV_per_atom": 7, "magnetic_order": "none"}, "notes_on_the_results": {"notes": ["Every transition is moved up by 0.97 eV, which makes the least direct gap 4.61 eV, as in HSE06. The band gap in HSE06 is 4.48 eV, and without phonons nothing is absorbed between the two.", "The transition across r²SCAN's least direct gap, at a point near k = (0.29, 0, 0.19), is weak: its Kane energy 2|p|²/m is 0.01 eV, as a mean over polarisations. The first transition at that point whose mean Kane energy is 1 eV or more lies 2.04 eV higher.", "Some polarisation reaches 1 per μm at 4.77 eV, and at 4.85 eV all of them do, a spread of 0.08 eV. The first polarisation lies at 20° from a and the last along b, 90° apart.", "Up to 12 eV, the mean ε₂, smoothed by 0.1 eV, has peaks of 2.7 at 5.0 eV, 4.4 at 6.8 eV, 4.3 at 7.6 eV and 4.7 at 8.6 eV.", "The onsets share the error of HSE06's gap. In our tests on crystals other than halides to which it gave 4 to 6 eV, HSE06 missed 14 measured band gaps by 0.4 eV on average, nearly always too narrow, and 28 edges of absorption by as much, either way.", "The remaining notes are on the crystal's structure and ground state.", "The crystal lies 7 meV per atom above another structure of this formula, one from the Materials Project in space group Pbcn."]}, "run_times": {"this_property": ["HSE06 single point with band energies (16 atoms, 24 k-points, bands at 5 k-points): 16 s on 16 vCPUs (AMD EPYC).", "r²SCAN single point with independent-particle optics (16 atoms, 80 k-points, 121 bands, k·p interpolation between the k-points): 55 s on 4 vCPUs (AMD EPYC).", "r²SCAN single point with independent-particle optics (16 atoms, 80 k-points, 1 k-point for the optics, 28 empty bands): 21 s on 4 vCPUs (AMD EPYC).", "Together these used 9.3 vCPU-minutes."]}}